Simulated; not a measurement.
{"formula": "BaCuScSeS2", "space_group": "Cmcm", "property": "lattice thermal conductivity", "of": {"temperature_K": 300}, "method": {"name": "the phonons' Boltzmann equation by relaxation times, with three-phonon and isotope scattering, and wave-like tunnelling between branches, on forces from r²SCAN", "program": "The DFT code and phono3py 4.13, with our own scripts for the force constants", "known_error": "In our tests near 300 K, some in PBEsol, crystals that were too anharmonic for this method or had imaginary modes came out at 0.3 to 4 times the measured value."}, "notes": ["The crystal is taken as perfectly ordered, and any mixing of its elements on one kind of site, as in a solid solution, would usually lower the conductivity, and greatly if their masses differ widely.", "Wavevectors q are in the reciprocal axes of the conventional cell. After ≡ comes the shortest equivalent one.", "The remaining notes are on the crystal's structure and ground state.", "r²SCAN puts Cu's and Ag's filled d levels too high, so such a compound's gap is typically 0.6 to 1.1 eV too narrow, and can close."], "caution": "Some of these results are doubtful; see the notes after them.", "values": {"conductivity_W_per_m_K": null}, "structure": {"cell": {"a": 3.945, "b": 13.688, "c": 10.054}, "sites": [["Ba", "4c", 0, 0.2446, 0.25], ["Cu", "4c", 0, 0.5342, 0.25], ["Sc", "4a", 0, 0, 0], ["Se", "4c", 0, 0.9292, 0.25], ["S", "8f", 0, 0.3768, 0.5571]], "relaxed_in": "r²SCAN", "starting_structure": "a calculated one from the Open Quantum Materials Database"}, "ground_state": {"method": "r²SCAN", "program": "dft", "energy_above_hull_meV_per_atom": 27, "magnetic_order": "none"}, "notes_on_the_results": {"notes": ["The conductivity isn't settled, since the fitted force constants give imaginary phonons, among them one of 9i cm⁻¹ at the zone-boundary point q = (1, 0, 0) ≡ (0, 1, 0) (in the Brillouin zone of Cmcm), moving the atoms mostly along c, with 31% of its kinetic energy on Ba, 23% on Se, 16% on S, 15% on Sc and 15% on Cu, which may be the fit's error or a real instability.", "With the imaginary modes simply left out, phono3py gives 2.5 W/(m K) at 300 K, as a mean over directions, with principal values from 1.7 to 3.9. That is by relaxation times and tunnelling, and without four-phonon scattering. It may be far off, and counts as no value. In our test in DFT, five real crystals with modes of up to 110i cm⁻¹ came out at 0.3 to 1.9 times their measured conductivities.", "In its harmonic spectrum, by frozen waves, a mode at Γ or on the zone's boundary is too soft, beside the calculation's noise, to be sure of its frequency or that it's real."]}, "run_times": {"this_property": ["Drawing of randomly displaced supercells: 1 s on 4 vCPUs (AMD EPYC).", "r²SCAN single point, 104 runs: from 9 s (36 atoms, 10 k-points) to 52 s (60 atoms, 24 k-points) on 16 vCPUs (AMD EPYC), summing to 29 min.", "r²SCAN single point, 18 runs: from 20 s to 27 s (both of those: 36 atoms, 2×2×2 k-mesh) on 4 vCPUs (AMD EPYC), summing to 7.5 min.", "r²SCAN DFPT permittivity and Born charges with their ground state (12 atoms, 96 k-points, further k-points of its own for the field's response): 48 s on 16 vCPUs (AMD EPYC).", "phono3py, harmonic phonons, after a fit of force constants to given forces (12 atoms, 750 q-points): 44 s on 16 vCPUs (Intel Xeon).", "phono3py, phonon Boltzmann transport by relaxation times with three-phonon scattering, after a fit of force constants to given forces (12 atoms, 750 q-points): 2.4 min on 16 vCPUs (AMD EPYC).", "Together these used 9.4 vCPU-hours."]}}